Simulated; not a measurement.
{"formula": "MgAgAl2", "space_group": "Cmcm", "property": "orbital make-up of the electronic states", "method": {"name": "r²SCAN, with Löwdin's projections of the states", "program": "our DFT code", "known_error": "In our tests on 61 crystals, our DFT code and VASP agreed within 0.05 eV on a centre and 1 point on a share nine times in ten, but another choice of orbitals often changes a share by 10 to 60% of itself, and typically moves a centre by 0.1 eV, or by 0.3 for an early metal's d and 0.7 for a metal's p."}, "notes": ["Our DFT code projects the states on free atoms' orbitals, made orthogonal by Löwdin's method, and our own script averages over energy, so counts and shares are approximate.", "A shell's centre is the mean energy of the middle 80% of its filled states, over all its element's atoms, and its marks are the means around their 10% and 90% points. Its count includes its share of the bonds, so a formally empty shell has one too.", "Energies are from the Fermi level, and states are counted down to −12 eV, or −17 for Al 3p. A shell may have gaps between its marks, so its centre is a mean and needn't be a level. Weight in a distant band can pull a mark far out, and the centre too.", "Densities of states are of both spins, and are converged to about 5%, except beside narrow peaks and in dips. Those at the Fermi level are averaged over about 0.1 eV, so beside a steep edge they take in its tail."], "caution": "Some of these results are doubtful; see the notes after them.", "structure": {"cell": {"a": 4.229, "b": 9.461, "c": 7.293}, "sites": [["Mg", "4c", 0, 0.0728, 0.25], ["Ag", "4c", 0, 0.7851, 0.25], ["Al", "8f", 0, 0.363, 0.0553]], "relaxed_in": "r²SCAN", "starting_structure": "a calculated one from the Alexandria database"}, "values": {"filled_shells": {"Ag 4d": {"electrons_per_atom": 9.7, "centre_eV": -6.33, "lower_mark_eV": -7.0, "upper_mark_eV": -5.3}, "Al 3p": {"electrons_per_atom": 2.7, "centre_eV": -3.4, "lower_mark_eV": -7.3, "upper_mark_eV": -0.8}}, "states_at_the_fermi_level_per_eV_per_atom": 0.28, "mean_states_per_eV_per_atom_in_ranges_from_the_fermi_level": {"−1.5 to 0 eV": 0.33, "−0.3 to 0 eV": 0.3, "0 to 0.3 eV": 0.25, "0 to 1.5 eV": 0.26}, "shares_at_the_fermi_level_percent": {"Al 3p": 56, "Ag 4d": 3, "the rest": 41}, "states_at_the_fermi_level_per_eV_per_atom_of_its_element": {"Ag 4d": 0.037, "Al 3p": 0.32}}, "ground_state": {"method": "r²SCAN", "program": "our DFT code", "energy_above_hull_meV_per_atom": 35, "magnetic_order": "none"}, "notes_on_the_results": {"notes": ["Within 1.5 eV of the Fermi level the density of states, per eV and atom and averaged over about 0.1 eV, is highest (0.43) at −1.35 eV. Within 1.5 eV of the Fermi level it is lowest (0.17) at +0.60 eV.", "The rest of the states lies in shells that aren't named, such as most elements' outer s, or in no orbital, as between the atoms. At the Fermi level it is so large that the named shells are a poor description. Most metals' empty p shells aren't projected on, so their neighbours' counts and shares take in part of that weight."]}, "run_times": {"this_property": ["Our DFT code, r²SCAN single point with density of states (8 atoms, 405 k-points, 2,601-point k-mesh for the density of states): 11 s on 16 vCPUs (AMD EPYC)."]}}